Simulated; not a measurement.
{"formula": "Ba2SiAs2", "space_group": "P2_1/c", "property": "electric field gradients and quadrupole couplings", "method": {"name": "r²SCAN+rVV10", "program": "dft", "known_error": "In our tests on 74 crystals, 83 quadrupole couplings of various elements lay typically 10% from the measured ones, and within 25% four times in five, though small ones can be far off."}, "notes": ["The gradients are for atoms at rest. Vzz is the tensor's principal value of largest size. A coupling is the size of eQVzz/h, for the isotope's tabulated quadrupole moment Q (Stone, IAEA, INDC(NDS)-0833, 2021). A site's number counts its element's sites in the structure's order."], "caution": "Some of these results are doubtful; see the notes after them.", "structure": {"cell": {"a": 8.71, "b": 9.662, "c": 7.59, "beta": 106.39}, "sites": [["Ba", "4e", 0.0046, 0.1458, 0.2621], ["Ba", "4e", 0.4864, 0.6636, 0.104], ["Si", "4e", 0.3651, 0.0132, 0.965], ["As", "4e", 0.2408, 0.5936, 0.6614], ["As", "4e", 0.2454, 0.0969, 0.6733]], "relaxed_in": "r²SCAN+rVV10", "starting_structure": "a guess, made by putting other elements into another crystal's structure, and relaxing or resizing it with learned potentials"}, "values": {"sites": {"Ba1": {"Vzz_1e21_V_per_m2": -3.77, "asymmetry": 0.49, "isotope": "137Ba", "quadrupole_coupling_size_MHz": 21.5, "highest_NQR_line_MHz": 11.2}, "Ba2": {"Vzz_1e21_V_per_m2": 4.74, "asymmetry": 0.38, "isotope": "137Ba", "quadrupole_coupling_size_MHz": 27.0, "highest_NQR_line_MHz": 13.8}, "Si": {"Vzz_1e21_V_per_m2": 1.82, "asymmetry": 0.87}, "As1": {"Vzz_1e21_V_per_m2": 17.6, "asymmetry": 0.31, "Vzz_axis": "towards a neighbouring Si", "isotope": "75As", "quadrupole_coupling_size_MHz": 133, "highest_NQR_line_MHz": 67.3}, "As2": {"Vzz_1e21_V_per_m2": 15.7, "asymmetry": 0.28, "Vzz_axis": "towards a neighbouring Si", "isotope": "75As", "quadrupole_coupling_size_MHz": 118, "highest_NQR_line_MHz": 59.8}}}, "ground_state": {"method": "r²SCAN+rVV10", "program": "dft", "energy_above_hull_meV_per_atom": 0, "magnetic_order": "none"}, "notes_on_the_results": {"notes": ["By Löwdin's projections, As1's p orbital along the axis of Vzz holds 1.07 electrons, and the two across it 1.40 each on average; As2's p orbital along the axis of Vzz holds 1.08 electrons, and the two across it 1.40 each on average. These counts move charge from anions to cations, so they compare only between sites with like neighbours, and to about 0.03 electron. In our tests such counts followed large changes of a gradient, but not always those of about 10%.", "Where the asymmetry is near 1, Vzz's sign and axis say little.", "The remaining notes are on the crystal's structure and ground state.", "At its size, the gap in r²SCAN+rVV10 is typically 20 to 40% too narrow, by our tests, and can be under half the real one."]}, "run_times": {"this_property": ["r²SCAN+rVV10 single point with electric field gradients (20 atoms, 72 k-points): 17 s on 16 vCPUs (AMD EPYC).", "r²SCAN+rVV10 single point (20 atoms, 72 k-points): 33 s on 16 vCPUs (AMD EPYC).", "Together these used 13 vCPU-minutes."]}}